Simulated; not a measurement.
{"formula": "Li2PbGeS4", "space_group": "I-42m", "property": "relaxed structure and ground state", "method": {"name": "revPBE+D3", "program": "dft", "in_general": "The crystal is relaxed with density functional theory in a plane-wave PAW code, using revPBE+D3, with spin. That is revPBE, a GGA functional, with the D3(BJ) correction for dispersion forces. DFT starts from a learned potential's guess (PET-MAD or PET-OMat) where that lies near the starting structure, and from the starting structure too where the guess goes far. A few collinear magnetic orders are tried wherever a moment survives, and the relaxation keeps the starting symmetry unless such an order lowers it. All this is at 0 K, for perfectly ordered crystals, without zero-point energy, spin–orbit coupling or a Hubbard U.", "caveats": ["Spin–orbit coupling, which is left out, may narrow this gap. In our tests on 186 insulators with lead, pooled over methods from PBE and r²SCAN to hybrids and G₀W₀, it took 0.3 eV off the gap in the median, and up to 1.4."]}, "structure": {"cell": {"a": 6.457, "c": 7.622}, "sites": [["Li", "4d", 0, 0.5, 0.25], ["Pb", "2a", 0, 0, 0], ["Ge", "2b", 0, 0, 0.5], ["S", "8i", 0.2005, 0.2005, 0.3349]], "relaxed_in": "revPBE+D3", "starting_structure": "a measured one from the Crystallography Open Database", "before_relaxation": {"space_group": "I-42m", "cell": {"a": 6.522, "c": 7.76}, "sites": [["Li", "4d", 0, 0.5, 0.25], ["Pb", "2a", 0, 0, 0], ["Ge", "2b", 0, 0, 0.5], ["S", "8i", 0.197, 0.197, 0.3376]]}}, "values": {"volume_Å3_per_atom": 19.86, "density_g_per_cm3": 4.41, "formation_energy_eV_per_atom": -0.917, "band_gap_eV": 2.27, "least_direct_gap_eV": 2.38, "magnetic_order": "none"}, "measured": ["Measured at an unlisted temperature: a = 6.522 Å and c = 7.760 Å (Aitken et al., Chemistry of Materials, 2001; COD 4002652). The relaxed volume is 3.7% smaller. In the measured cell, the relaxed fractional coordinates put every atom within 0.04 Å of its measured place."], "notes_on_the_results": {"notes": ["Relaxed Li₂PbGeS₄: space group I-42m, 8 atoms in the primitive cell, 19.86 Å³ per atom, 4.41 g/cm³", "Neighbours: Li has 4 S at 2.42 Å [LiS₄, with angles of 94 and 149°]. Pb has 8 S (4 at 3.01 and 4 at 3.14 Å) [PbS₈ triangular dodecahedron]. Ge has 4 S at 2.22 Å [GeS₄ tetrahedron]. S has 1 Ge at 2.22 Å, 2 Li at 2.42 Å and 2 Pb at 3.01 and 3.14 Å. The shortest Li–Pb distance is 3.75 Å, Li–Ge 3.75 Å, Li–Li 3.81 Å and Pb–Ge 3.81 Å.", "Formation energy: −0.917 eV per atom, from bcc Li (space group Im-3m), fcc Pb (space group Fm-3m), Ge (space group Fd-3m) and orthorhombic S₈ (space group Fddd).", "Magnetism: no moments survive from a start with parallel spins.", "Band gap (revPBE+D3): 2.27 eV, indirect, from the zone-boundary point k = (0.5, 0, 0.5) to a point near k = (0.29, 0.29, 0.57). The least direct gap is 2.38 eV, at a point near k = (0.7, 0, 0.16). Spin–orbit coupling, which is left out, may narrow this gap. In our tests on 186 insulators with lead, pooled over methods from PBE and r²SCAN to hybrids and G₀W₀, it took 0.3 eV off the gap in the median, and up to 1.4. Here k is in the reciprocal axes of the conventional cell."]}, "run_times": {"this_calculation": ["The learned potential PET-MAD, first guess at the structure, which DFT may not use (8 atoms): 10 s on 4 vCPUs (Intel Xeon).", "revPBE+D3 single point (8 atoms, 75 k-points, spin-polarised): 9 s on 4 vCPUs (Intel Xeon).", "revPBE+D3 relaxation, 2 runs (8 atoms): 13 s (75 k-points, 7 steps) and 13 s (256 k-points, 4 steps) on 4 vCPUs (AMD EPYC).", "revPBE+D3 single point with band energies, 3 runs (8 atoms, 75 k-points): from 6 s (bands at 11 k-points) to 11 s (bands at 60 k-points) on 4 vCPUs (Intel Xeon), summing to 24 s.", "s-dftd3, D3 dispersion energies at several volumes (8 atoms): 1 s on 4 vCPUs (AMD EPYC).", "Together these used 4.7 vCPU-minutes."]}}